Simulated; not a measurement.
{"formula": "CaZn2", "space_group": "P6_3/mmc", "property": "plasma frequency and Fermi velocity", "method": {"name": "r²SCAN", "program": "The DFT code and BoltzTraP2 26.3.1", "known_error": "In our tests on 28 metals, its plasma frequencies missed the measured ones by 13% in the median and were mostly too high, most of all in the magnets Fe and FeSn, at 1.7 and 2.6 times the measured."}, "notes": ["BoltzTraP2 interpolated the bands from 8976 irreducible k-points. The sums over the Fermi surface are at 300 K, without spin–orbit coupling. The plasma frequency is Drude's, unscreened. All electrons are taken to have one mean free path λ, which isn't calculated. Correlations that make electrons heavier are left out.", "The remaining notes are on the crystal's structure and ground state.", "A real form can lie above another if it is made at high pressure or temperature. DFT can also misrank two forms, as r²SCAN puts rutile above anatase, and hcp Co above bcc."], "caution": "The crystal's structure or ground state is in some doubt; see the notes after the results.", "structure": {"cell": {"a": 5.534, "c": 8.808}, "sites": [["Ca", "4f", "1/3", "2/3", 0.0577], ["Zn", "2a", 0, 0, 0], ["Zn", "6h", 0.8351, 0.6702, 0.25]], "relaxed_in": "r²SCAN", "starting_structure": "a calculated one from the Materials Project"}, "values": {"plasma_frequency_eV": 4.69, "rms_fermi_velocity_1e5_m_per_s": 6.36, "resistivity_times_mean_free_path_1e-16_ohm_m2": 14.9, "lowest_plasma_frequency_eV": 4.68, "highest_plasma_frequency_eV": 4.7, "resistivity_times_mean_free_path_along_best_axis_1e-16_ohm_m2": 14.1, "resistivity_times_mean_free_path_along_worst_axis_1e-16_ohm_m2": 15.3}, "ground_state": {"method": "r²SCAN", "program": "dft", "energy_above_hull_meV_per_atom": 21, "magnetic_order": "none"}, "notes_on_the_results": {"notes": ["The plasma frequency is 4.70 eV in the ab plane and 4.68 along c, with a root mean square of 4.69. On their own k-mesh, these sums have 0.41 states per eV and atom at the Fermi level.", "The resistivity times λ is 15.3 × 10⁻¹⁶ Ω m² in the ab plane and 14.1 along c, with a harmonic mean of 14.9.", "The remaining notes are on the crystal's structure and ground state.", "The crystal lies 21 meV per atom above another structure of this formula, one from the Materials Project in space group Imma."]}, "run_times": {"this_property": ["r²SCAN single point with band energies (12 atoms, 245 k-points, bands at 48 k-points): 22 s on 4 vCPUs (AMD EPYC).", "r²SCAN single point with band energies, 16 runs (12 atoms, 245 k-points): from 13 s (bands at 95 k-points) to 70 s (bands at 2,244 k-points) on 16 vCPUs (AMD EPYC), summing to 9.8 min.", "BoltzTraP2, band interpolation and Boltzmann transport, 5 runs (12 atoms): from 7 s (8 bands, 48 irreducible k-points) to 17 s (8 bands, 1,188 irreducible k-points) on 4 vCPUs (AMD EPYC), summing to 52 s.", "BoltzTraP2, band interpolation and Boltzmann transport, 2 runs (12 atoms, 8 bands): 76 s (3,328 irreducible k-points) and 10 min (8,976 irreducible k-points) on 32 vCPUs (AMD EPYC).", "Together these used 8.9 vCPU-hours."]}}